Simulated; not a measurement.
{"formula": "WMoO6", "space_group": "Amm2", "property": "point defect", "of": {"defect": "F on O's site", "site": ["O", "4d", 0, 0.2455, 0.7965]}, "method": {"name": "r²SCAN supercell at one k-point, searched from several starting structures in PBEsol, corrected for its size, and set against HSE06's band edges", "program": "VASP 6.6.1, with our DFT code for the band edges and the permittivity, and pydefect 0.10.1 for the correction", "known_error": "Twenty donors' levels were 0.15 eV from measured ones on average, but the seven deeper than 0.1 eV were 0.4 off and the worst 1.4; formation energies were 0.5 eV off for Schottky and Frenkel pairs, nearly all in halides, and a like calculation of neutral oxygen vacancies was 0.8 eV off."}, "notes": ["Only the nearest neighbours are listed, so longer bonds may be left out. In such a compound of Mo and W, HSE06's gap may be too wide as well as too narrow, and the levels' depths err with it. The edges' error also passes into the formation energies of charged states, and of those with a shallow or localised carrier.", "The remaining notes are on the crystal's structure and ground state.", "The gap in r²SCAN is typically 20 to 30% too narrow, by our tests."], "caution": "Some of these results are doubtful; see the notes after them.", "values": {"host_band_gap_eV": 2.73, "stable_charges": [1, 0], "further_charges_may_be_stable": true, "transition_levels": [{"charges": "+1/0", "above_valence_band_eV": 2.72, "below_conduction_band_eV": 0.01, "kind": "shallow donor"}], "formation_energy_with_fermi_level_at_valence_band_top_eV": {"+1": -2.33, "0": 0.39}, "formation_energy_with_fermi_level_in_mid_gap_eV": -0.96, "growth_for_these_energies": {"favours_the_defect": "most", "chemical_potentials_from_elements_at_0_K_eV": {"F": -2.53, "O": -1.22}, "in_equilibrium_with": ["the phases into which the crystal would decompose, in its place", "solid WO₃ from the Materials Project", "solid Mo₉O₂₆ from the Materials Project", "solid MoO₂F₂ from Alexandria"]}}, "structure": {"cell": {"a": 7.364, "b": 5.512, "c": 5.559}, "sites": [["W", "2a", 0, 0, 0], ["Mo", "2b", 0.5, 0, 0.1482], ["O", "4c", 0.2509, 0, 0.0693], ["O", "4d", 0, 0.2455, 0.7965], ["O", "4e", 0.5, 0.2443, 0.3425]], "relaxed_in": "r²SCAN", "starting_structure": "a calculated one from the Materials Project"}, "ground_state": {"method": "r²SCAN", "program": "our DFT code", "energy_above_hull_meV_per_atom": 7, "magnetic_order": "none"}, "notes_on_the_results": {"notes": ["Charges from +1 to −1 were calculated, in a supercell of 64 atoms whose images lie 10.7 Å apart. There, at one mean-value k-point, away from Γ, VASP relaxed ten defect structures with PBEsol, and then, with r²SCAN, the best at each charge that the defect held. A relaxation stops, often at its first step in the second functional, once it is predicted to gain under 4 meV more in the first or 8 meV in the second, and that gain is counted. One that runs out of steps may have up to 50 meV left. The size correction (after Kumagai and Oba) uses a static permittivity of 9 to 176 by axis. Of three sites it is on the one that is lowest at a charge of +1, by 0.19 and 0.39 eV in PBEsol. Its other charges were started only there, and on another site its levels may differ.", "Aligned by the mean electrostatic potential, HSE06's valence-band top lies 0.66 eV below r²SCAN's, and its conduction-band bottom 0.28 eV above r²SCAN's, whose gap is 1.79 eV with the supercell's settings. These values leave out spin–orbit coupling, which narrows the ground state's gap by 0.07 eV. Unless it is said below, a deep level stays put while those edges move, so its depth changes by that edge's shift.", "The level (+1/0) is shallow: no deeper state of its electron was found by a search that began in PBEsol, and a hydrogen-like model with a calculated band mass of 0.49 free-electron masses binds it by under 0.01 eV.", "At a charge of +1, it has 2 W at 2.07 to 2.19 Å, where O had 2 W at 1.76 to 2.16 Å.", "These energies put the crystal 7 meV per atom above its competing phases of other formulas, which is within the functional's error, so it is taken as level with them, which narrows the chemical potentials' range or fixes them.", "At a charge of −1 the extra electrons spread widely from each of the search's usual starting structures that settled in PBEsol, whose conduction band lies too low. So four distorted starting structures were relaxed again at a k-point where that band lies 0.58 eV higher. None gave a settled structure with those electrons localised in the gap. A DX centre isn't ruled out.", "With the Fermi level at the valence-band top, the formation energy is 3.61 eV at a charge of −1. By these runs that charge is never stable, and in a larger cell the defect may not keep it.", "F₂ and O₂ are taken as no richer than at 1000 K and 1 bar, and all else is at 0 K. With the Fermi level less than 2.33 eV above the valence-band top its energy is below zero, so it would form until it had pushed the Fermi level back.", "Another form of this crystal is 4 meV per atom lower, so this one may be unstable to a distortion that this supercell can't hold."]}, "run_times": {"this_property": ["Our DFT code, r²SCAN single point (8 atoms, 72 k-points): 5 s on 4 vCPUs (AMD EPYC).", "Our DFT code, HSE06 single point with band energies (8 atoms, 72 k-points, bands at 2 k-points): 24 s on 16 vCPUs (AMD EPYC).", "Our DFT code, r²SCAN single point with band energies (8 atoms, 200 k-points, bands at 4 k-points): 11 s on 4 vCPUs (AMD EPYC).", "Our DFT code, r²SCAN DFPT Γ-point phonons, permittivity and Born charges with their ground state (8 atoms, 128 k-points, further k-points of its own for the field's response): 18 s on 16 vCPUs (AMD EPYC).", "Our DFT code, r²SCAN DFPT Γ-point phonons with their ground state (8 atoms, 512 k-points): 22 s on 16 vCPUs (AMD EPYC).", "pydefect, finite-size charge corrections, 12 runs: 2 to 4 s each on 4 vCPUs (AMD EPYC), summing to 37 s.", "Its runs, timed or not, include those on the perfect crystal, and any on an element, but not those behind its hull of competing phases."]}}